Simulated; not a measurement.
{"property": "adsorption energy", "adsorbate": "HfCl4", "adsorbate_name": "hafnium tetrachloride", "adsorbate_formula": "Cl4Hf", "surface": "bare monoclinic HfO₂(001)", "series": ["Adsorption of compounds of Hf on bare monoclinic HfO₂(001), changing the ligands", "Adsorption of the compounds MCl4 on bare monoclinic HfO₂(001), changing the central atom M", "Adsorption of HfCl4 on bare HfO₂, changing its form and face", "Adsorption of HfCl4 on monoclinic HfO₂(001), changing how the surface is ended"], "definition": "The energy of the slab with one adsorbate, less those of the relaxed clean slab and the free adsorbate, so that a negative one means binding. It has no zero-point, thermal or spin–orbit term.", "method": "Plane-wave PAW DFT, with a dipole correction and Gaussian smearing of 0.01 eV, extrapolated to none. r²SCAN+rVV10 relaxed the slabs at a cutoff of 570 eV with the Γ point. rev-vdW-DF2, RPBE-D3, HSE06-D3 and ωB97M-V are self-consistent single points on those structures, at 510 eV (570 for ωB97M-V). D3 is the dftd3 library's, with zero damping for RPBE and Becke–Johnson damping for HSE06. The free adsorbate is in a box, at Γ. The DFT code's cutoffs are the middle of a smooth edge, and its single points have its search for lower electronic states. The slab's runs have no spin, and that with the adsorbate was tested for a magnetic state.", "slab": "The slab was cut from the bulk crystal, with 4 trilayers, of which the lowest is held. Its back is bare and relaxed. Its cell has 64 O and 32 Hf, and one adsorbate on one side, which is 0.95 per nm².", "search": "The learned potential PET-MAD with D3 and another learned potential proposed poses from 208 starts and 48 further moves. DFT took a few steps in 7 trials, and went on to relax 3. The search was for the whole molecule, and didn't look for its reactions, whose products may lie much lower. Starts were put in contact, so a barrier may lie between the gas and a structure here.", "known_errors": "Against 25 measured energies of small molecules on bare MgO, TiO₂ and ZnO, r²SCAN+rVV10 passed our check. It missed them by 0.12 eV on average (20% of their mean), always binding too strongly, and changes between like cases by 0.08 eV (23%). The other methods' errors in the energies were 9% in rev-vdW-DF2, 17% in RPBE-D3, 24% in HSE06-D3 and 19% in ωB97M-V. None of those adsorbates had Cl or Hf, so this case counts as unchecked. In 76 adsorptions of molecules on silicon and, less often, its oxide and nitride, mostly weak ones, the mean differences from our values corrected to CCSD(T) were 8% (0.05 eV) for r²SCAN+rVV10, 10% for rev-vdW-DF2, 12% for ωB97M-V, 15% for RPBE-D3 and 17% for HSE06-D3. In 70 random cases, two searches that were at least as thorough as this one differed by over 0.05 eV in five (by up to 1.2 eV, or about 50%), and in a sixth only one of them found a minimum with the molecule whole. So a lower structure is missed in a few per cent or more. In 25 cases, 1.3 to 2 times the area moved the energy by 0.02 eV on average (1%), and 0.19 at most. In 27 cases on nine crystalline faces, a slab half as thick again moved it by 0.01 eV on average (1%) and 0.08 at most, but on rutile TiO₂(110) the thickness moved it by up to 0.3 eV (12%).", "notes": ["The energies here count from a higher, metastable form."], "doubts": ["Some of these results are doubtful; see the notes after them."], "adsorption_energy_eV": {"r²SCAN+rVV10": -4.39, "rev-vdW-DF2": -3.63, "RPBE-D3": -3.02, "HSE06-D3": -4.66, "ωB97M-V": -4.61}, "agreement": "The 5 functionals agree on the sign. They span 1.64 eV, or 37% of r²SCAN+rVV10's value.", "in_r²SCAN+rVV10": {"geometry": {"about": "A bond here is a distance within 0.4 Å of the sum of two covalent radii, or 0.3 Å with H.", "binding": "Its Hf is bonded to 2 O of the surface; 2 of its Cl are each bonded to 1 Hf of the surface; 1 of its Cl is bonded to 2 Hf of the surface. Within the slab 2 Hf–O bonds opened and 1 Hf–O bond formed.", "bonds_to_the_surface": {"adsorbate Hf (which had bonds to 4 Cl) to surface O (which had bonds to 2 Hf)": {"ang": [1.98, 2.01], "bond_index_ICOBI": [0.79, 0.78]}, "adsorbate Cl (which had bonds to 1 Hf) to surface Hf (which had bonds to 5 O)": {"ang": [2.57, 2.62, 2.81], "bond_index_ICOBI": [0.53, 0.46, 0.32]}, "adsorbate Cl (which had bonds to 1 Hf) to surface Hf (which had bonds to 6 O)": {"ang": [2.98], "bond_index_ICOBI": [0.21]}}, "height_of_its_lowest_Cl_over_the_outermost_O_ang": 0.63, "its_most_changed_bonds_free_and_adsorbed_ang": {"Hf–Cl": [[2.3, 2.739], [2.3, 2.585], [2.3, 2.48], [2.3, 2.349]]}, "largest_move_in_the_slab_but_for_H_ang": {"O": 2.28}, "shortest_distance_to_its_periodic_images_ang": 5.7}, "parts_of_the_energy_eV": {"straining_the_slab": 2.79, "straining_the_adsorbate": 3.22, "between_its_periodic_images_without_the_slab": 0.0, "joining_the_two_in_those_shapes": -10.4}, "rVV10's_term_within_the_whole_eV": -0.67, "bader_charges_e": {"net_on_the_adsorbate's_atoms": -0.13, "at_its_closest_bonds_before_and_after": {"adsorbate Hf (which had bonds to 4 Cl)": [2.39, 2.55], "surface O (which had bonds to 2 Hf)": [-1.32, -1.32], "surface Hf (which had bonds to 5 O)": [2.65, 2.68], "adsorbate Cl (which had bonds to 1 Hf)": [-0.6, -0.65]}}, "dipole_of_the_free_adsorbate_debye": 0.01, "shift_of_the_vacuum_level_on_adsorption_eV": 0.8, "vibrations": {"about": "Harmonic and unscaled. The slab is fixed but for atoms bonded to the adsorbate (unless 6.5 or more times as heavy as their partner), so some modes are partly the slab's. The zero-point change is with all of it fixed. The adsorbed list has only modes with over 12% of their kinetic energy on the adsorbate, so it may lack the Hf–O stretching against the surface, in which mostly the slab's lighter atom moves. Modes against the surface are rough, and those under 100 cm⁻¹ aren't listed.", "free_per_cm": [398, 396, 396, 383, 103, 103, 103, 103, 103], "adsorbed_per_cm": [372, 354, 300, 287, 283, 242, 223, 214, 210, 200, 196, 191, 182, 176, 172, 164, 154, 135, 125, 110, 101], "change_of_zero_point_energy_on_adsorption_eV": 0.04}, "other_relaxed_structures": [{"binding": "Its Hf is bonded to 2 O of the surface; 2 of its Cl are each bonded to 1 Hf of the surface. Within the slab 2 Hf–O bonds opened and 2 Hf–O bonds formed.", "closest_bonds": ["adsorbate Hf (which had bonds to 4 Cl) to surface O (which had bonds to 2 Hf), 2.07 Å", "adsorbate Cl (which had bonds to 1 Hf) to surface Hf (which had bonds to 5 O), 2.51 Å"], "energy_from_the_same_zero_eV": -4.31}], "structure": {"about": "In Å, from the slab's nearest atom, with z along the outward normal.", "cell_ang": [[10.179, 0.0, 0.0], [0.0, 10.368, 0.0], [0.0, 0.0, 31.0]], "adsorbate": ["Hf -0.74 1.37 1.23", "Cl -2.81 2.73 1.24", "Cl -0.91 0.80 3.50", "Cl -2.76 -0.26 0.35", "Cl 1.79 1.64 1.66"], "nearest_atoms_of_the_slab": ["O 0.00 0.00 0.00", "O -0.10 2.67 -0.16", "Hf 1.64 1.07 -0.85", "Hf -4.05 1.59 -0.99", "O -5.36 2.71 -0.18", "Hf -0.62 -1.43 -1.36", "O -4.44 -0.10 -2.20", "O -2.65 2.67 -1.85", "O -2.35 -2.46 -1.82", "O 3.27 0.03 -0.58", "O -2.18 5.31 -0.51", "O -4.89 -2.73 -0.25", "Hf -1.11 3.91 -1.40", "O -1.66 -0.35 -3.01", "O 2.40 2.67 -1.82", "Hf -5.89 -1.45 -1.44", "O 0.01 2.48 -2.86"]}}, "orbital_levels_from_the_vacuum_eV": {"about": "A thin slab's edges differ from a thick crystal's, and may be those of either face. An empty level within 1.2 eV of the vacuum is left out.", "r²SCAN+rVV10": {"clean_slab_over_the_whole_zone": {"highest_filled": -7.39, "lowest_empty": -3.16}, "free_adsorbate": {"highest_filled": -8.66, "lowest_empty": -2.77}, "with_the_adsorbate_on_the_mesh": {"highest_filled": -8.2, "lowest_empty": -3.94, "shares_of_those_on_the_adsorbate": [0.0, 0.0]}}, "HSE06": {"clean_slab_over_the_whole_zone": {"highest_filled": -8.09, "lowest_empty": -2.76}, "free_adsorbate": {"highest_filled": -9.29, "lowest_empty": -2.47}, "with_the_adsorbate_on_the_mesh": {"highest_filled": -8.91, "lowest_empty": -3.59, "shares_of_those_on_the_adsorbate": [0.86, 0.0]}}}, "notes_on_the_results": {"doubts": ["It counts as whole, but has 1 Hf–Cl bond stretched by over 18%, and so has gone part of the way to a reaction."]}, "runs_below": "They are those on the slab with its adsorbate, and any that ran out of memory. The references' had like inputs, and are left out with their warnings. The first steps were stopped after six on purpose, which the DFT code can call a failure.", "run_times": ["relaxations with a learned potential, and not DFT (101 atoms): 21 s on one shared H100.", "search for poses with the learned potential PET-MAD-S 1.6.0 and D3 (101 atoms): 1,470 s on 16 vCPUs (AMD EPYC).", "r²SCAN+rVV10 first steps from several poses in the DFT code, 2 runs (101 atoms): 331 to 457 s each on 8 vCPUs (AMD EPYC).", "r²SCAN+rVV10 relaxation, 3 runs (101 atoms): 76 to 162 s each on 8 vCPUs (AMD EPYC).", "r²SCAN+rVV10 forces at displaced structures, for vibrations, in the DFT code (101 atoms): 2,464 s on 8 vCPUs (AMD EPYC).", "r²SCAN+rVV10 single point, 2 runs (101 atoms): 207 to 318 s each on 8 vCPUs (AMD EPYC).", "rev-vdW-DF2 and RPBE single points (101 atoms): 60 s on 8 vCPUs (AMD EPYC).", "HSE06 single point (101 atoms): 16 s on one H200.", "ωB97M-V single point (101 atoms): 32 s on one H200."]}